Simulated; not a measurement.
{"formula": "GdHg", "space_group": "Pm-3m", "property": "plasma frequency and Fermi velocity", "method": {"name": "r²SCAN", "program": "The DFT code and BoltzTraP2 26.3.1", "known_error": "In our tests on 28 metals, its plasma frequencies missed the measured ones by 13% in the median and were mostly too high, most of all in the magnets Fe and FeSn, at 1.7 and 2.6 times the measured."}, "notes": ["BoltzTraP2 interpolated the bands from 146 irreducible k-points. The sums over the Fermi surface are at 300 K, without spin–orbit coupling. The plasma frequency is Drude's, unscreened. All electrons are taken to have one mean free path λ, which isn't calculated. Correlations that make electrons heavier are left out.", "These are the figures of the magnetic order that is given, and can change much with that order.", "The remaining notes are on the crystal's structure and ground state.", "r²SCAN can choose the wrong magnetic order in a metal."], "structure": {"cell": {"a": 3.731}, "sites": [["Gd", "1a", 0, 0, 0], ["Hg", "1b", 0.5, 0.5, 0.5]], "relaxed_in": "r²SCAN", "starting_structure": "a measured one from the Crystallography Open Database"}, "values": {"plasma_frequency_eV": 4.58, "rms_fermi_velocity_1e5_m_per_s": 5.65, "resistivity_times_mean_free_path_1e-16_ohm_m2": 15.2, "spin_polarisation_of_current_percent": -38}, "ground_state": {"method": "r²SCAN", "program": "dft", "energy_above_hull_meV_per_atom": 0, "magnetic_order": "ferromagnetic"}, "notes_on_the_results": {"notes": ["The mean plasma frequency is 2.55 eV for the majority spin and 3.80 eV for the minority spin, which add in squares. In these sums the two spins have 0.38 and 0.27 states per eV and atom, with root-mean-square velocities of 4.14 and 7.24 × 10⁵ m/s. With one relaxation time, the current's spin polarisation is 38%, in favour of the minority spin."]}, "run_times": {"this_property": ["r²SCAN single point with band energies, 3 runs (2 atoms, 6,912 k-points, spin-polarised): from 14 s (bands at 60 k-points) to 18 s (bands at 320 k-points) on 4 vCPUs (AMD EPYC), summing to 49 s.", "BoltzTraP2, band interpolation and Boltzmann transport, 2 runs (2 atoms, 6 bands): 17 s (60 irreducible k-points) and 17 s (146 irreducible k-points) on 4 vCPUs (AMD EPYC).", "Together these used 5.5 vCPU-minutes."]}}